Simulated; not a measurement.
{"formula": "Li3Tl2", "space_group": "R-3m", "property": "plasma frequency and Fermi velocity", "method": {"name": "r²SCAN", "program": "The DFT code and BoltzTraP2 26.3.1", "known_error": "In our tests on 28 metals, its plasma frequencies missed the measured ones by 13% in the median and were mostly too high, most of all in the magnets Fe and FeSn, at 1.7 and 2.6 times the measured."}, "notes": ["BoltzTraP2 interpolated the bands from 264 irreducible k-points. The sums over the Fermi surface are at 300 K, without spin–orbit coupling. The plasma frequency is Drude's, unscreened. All electrons are taken to have one mean free path λ, which isn't calculated. Correlations that make electrons heavier are left out."], "structure": {"cell": {"a": 4.808, "c": 14.717}, "sites": [["Li", "3a", 0, 0, 0], ["Li", "6c", 0, 0, 0.4061], ["Tl", "6c", 0, 0, 0.2133]], "relaxed_in": "r²SCAN", "starting_structure": "a calculated one from the Alexandria database"}, "values": {"plasma_frequency_eV": 5.51, "rms_fermi_velocity_1e5_m_per_s": 10.0, "resistivity_times_mean_free_path_1e-16_ohm_m2": 16.6, "lowest_plasma_frequency_eV": 4.49, "highest_plasma_frequency_eV": 5.95, "resistivity_times_mean_free_path_along_best_axis_1e-16_ohm_m2": 14.5, "resistivity_times_mean_free_path_along_worst_axis_1e-16_ohm_m2": 23.6}, "ground_state": {"method": "r²SCAN", "program": "dft", "energy_above_hull_meV_per_atom": 0, "magnetic_order": "none"}, "notes_on_the_results": {"notes": ["The plasma frequency is 5.95 eV in the ab plane and 4.49 along c, with a root mean square of 5.51. On their own k-mesh, these sums have 0.23 states per eV and atom at the Fermi level.", "The resistivity times λ is 14.5 × 10⁻¹⁶ Ω m² in the ab plane and 23.6 along c, with a harmonic mean of 16.6."]}, "run_times": {"this_property": ["r²SCAN single point with band energies, 3 runs (5 atoms, 448 k-points): from 9 s (bands at 94 k-points) to 14 s (bands at 320 k-points) on 4 vCPUs (Intel Xeon), summing to 35 s.", "BoltzTraP2, band interpolation and Boltzmann transport, 2 runs (5 atoms, 3 bands): 6 s (94 irreducible k-points) and 7 s (264 irreducible k-points) on 4 vCPUs (AMD EPYC).", "Together these used 3.2 vCPU-minutes."]}}